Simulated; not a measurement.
{"formula": "RbAlThS4", "space_group": "P2_1/m", "property": "refractive index and optical absorption", "method": {"name": "r²SCAN+rVV10 by independent particles, moved to HSE06's gap, without excitons, local fields, phonons or spin–orbit coupling", "program": "dft", "known_error": "In our tests on 54 crystals with direct gaps over 1.2 eV, it missed the refractive index measured below the gap by 3% on average, while Abbe numbers were about a quarter too high, and absorption near the edge was often only half the measured."}, "notes": ["The onsets share the error of HSE06's gap. In our tests on 150 semiconductors to which it gave 1 to 4 eV, HSE06 missed the measured gap by 0.3 eV on average, and was up to about 1 eV too narrow in ionic ones.", "Coordinates of k are in the reciprocal axes of the conventional cell.", "The remaining notes are on the crystal's structure and ground state.", "The gap in r²SCAN+rVV10 is typically 20 to 30% too narrow, by our tests."], "values": {"refractive_index_at_long_wavelengths": 2.22, "electronic_permittivity": 4.93, "refractive_index_at_589_nm": 2.32, "refractive_index_at_589_nm_by_polarisation": {"perpendicular to the ab plane": 2.25, "along b": 2.34, "along a": 2.37}, "birefringence_at_long_wavelengths": 0.092, "birefringence_at_589_nm": 0.115, "abbe_number": 16, "onset_of_direct_absorption_at_1_per_μm_eV": 3.57, "onset_above_band_gap_eV": 0.46, "onset_of_direct_absorption_at_10_per_μm_eV": 4.0, "direct_absorption_at_589_nm_per_μm": 0, "efficiency_of_an_ideal_solar_cell_0.5_μm_thick_by_direct_absorption_percent": 0.9}, "structure": {"cell": {"a": 6.573, "b": 6.613, "c": 8.991, "beta": 108.72}, "sites": [["Rb", "2e", 0.2349, 0.25, 0.4396], ["Al", "2e", 0.7199, 0.25, 0.8239], ["Th", "2e", 0.2664, 0.25, 0.9459], ["S", "2e", 0.9197, 0.25, 0.6685], ["S", "2e", 0.9312, 0.25, 0.075], ["S", "4f", 0.4878, 0.5069, 0.7934]], "relaxed_in": "r²SCAN+rVV10", "starting_structure": "a calculated one from the Alexandria database"}, "ground_state": {"method": "r²SCAN+rVV10", "program": "dft", "energy_above_hull_meV_per_atom": 51, "magnetic_order": "none"}, "notes_on_the_results": {"notes": ["Every transition is moved up by 0.51 eV, which makes the least direct gap 3.36 eV, as in HSE06. The band gap in HSE06 is 3.11 eV, and without phonons nothing is absorbed between the two.", "The transition across r²SCAN+rVV10's least direct gap, at a point near k = (0.3, 0, −0.08), is weak: its Kane energy 2|p|²/m is 0.02 eV, as a mean over polarisations. The first transition at that point whose mean Kane energy is 1 eV or more lies 0.92 eV higher.", "Some polarisation reaches 1 per μm at 3.49 eV, and at 3.82 eV all of them do, a spread of 0.33 eV. The first polarisation lies along b and the last at 40° from a, 90° apart.", "Up to 10 eV, the mean ε₂, smoothed by 0.1 eV, has peaks of 6.3 at 4.9 eV and 7.1 at 7.9 eV.", "Sunlight (AM1.5G) offers 1.3 mA/cm² above the band gap of 3.11 eV, of which a film 500 nm thick on a mirror, with no reflection at its front, absorbs 0.4 by direct transitions. With only the radiative loss of a perfect absorber with that gap, a film's efficiency would be 0.9%."]}, "run_times": {"this_property": ["HSE06 single point with band energies (14 atoms, 24 k-points, bands at 4 k-points): 27 s on 16 vCPUs (Intel Xeon).", "r²SCAN+rVV10 single point with independent-particle optics (14 atoms, 54 k-points, 139 bands, k·p interpolation between the k-points): 2.3 min on 4 vCPUs (Intel Xeon).", "r²SCAN+rVV10 single point with independent-particle optics (14 atoms, 54 k-points, 1 k-point for the optics, 54 empty bands): 53 s on 4 vCPUs (Intel Xeon).", "Together these used 20 vCPU-minutes."]}}